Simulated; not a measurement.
{"formula": "Zr2TiFe4As4", "space_group": "Pm", "property": "orbital make-up of the electronic states", "method": {"name": "r²SCAN, with Löwdin's projections of the states", "program": "our DFT code", "known_error": "In our tests on 61 crystals, our DFT code and VASP agreed within 0.05 eV on a centre and 1 point on a share nine times in ten, but another choice of orbitals often changes a share by 10 to 60% of itself, and typically moves a centre by 0.1 eV, or by 0.3 for an early metal's d and 0.7 for a metal's p."}, "notes": ["Our DFT code projects the states on free atoms' orbitals, made orthogonal by Löwdin's method, and our own script averages over energy, so counts and shares are approximate.", "A shell's centre is the mean energy of the middle 80% of its filled states, over all its element's atoms, and its marks are the means around their 10% and 90% points. Its count includes its share of the bonds, so a formally empty shell has one too.", "Energies are from the Fermi level, and states are counted down to −12 eV, or −17 for Zr 4d, Ti 3d, As 4s and As 4p. A shell may have gaps between its marks, so its centre is a mean and needn't be a level. Weight in a distant band can pull a mark far out, and the centre too.", "Densities of states are of both spins, and are converged to about 5%, except beside narrow peaks and in dips. Those at the Fermi level are averaged over about 0.1 eV, so beside a steep edge they take in its tail.", "The rest of the states lies in shells that aren't named, such as most elements' outer s, or in no orbital, as between the atoms. Most metals' empty p shells aren't projected on, so their neighbours' counts and shares take in part of that weight.", "The remaining notes are on the crystal's structure and ground state.", "r²SCAN puts the magnetic metals Cr, Fe and Co too low in energy beside many of their compounds, so one that has been made can seem unstable, most of all where that element is among its competing phases.", "r²SCAN can give a metal moments that are too large, or that the real one lacks, and can choose the wrong order."], "values": {"filled_shells": {"Zr 4d": {"electrons_per_atom": 3.3, "centre_eV": -2.81, "lower_mark_eV": -7.5, "upper_mark_eV": -0.7}, "Ti 3d": {"electrons_per_atom": 3.0, "centre_eV": -2.29, "lower_mark_eV": -6.1, "upper_mark_eV": -0.5}, "Fe 3d": {"electrons_per_atom": 6.7, "centre_eV": -2.82, "lower_mark_eV": -4.8, "upper_mark_eV": -1.0}, "As 4s": {"electrons_per_atom": 1.6, "centre_eV": -12.13, "lower_mark_eV": -13.0, "upper_mark_eV": -8.6}, "As 4p": {"electrons_per_atom": 3.9, "centre_eV": -4.25, "lower_mark_eV": -6.3, "upper_mark_eV": -1.7}}, "states_at_the_fermi_level_per_eV_per_atom": 0.37, "mean_states_per_eV_per_atom_in_ranges_from_the_fermi_level": {"−1.5 to 0 eV": 0.6, "−0.3 to 0 eV": 0.36, "0 to 0.3 eV": 0.52, "0 to 1.5 eV": 0.82}, "shares_at_the_fermi_level_percent": {"Fe 3d": 48, "Zr 4d": 21, "Ti 3d": 16, "As 4p": 9, "As 4s": 1, "the rest": 6}, "states_at_the_fermi_level_per_eV_per_atom_of_its_element": {"Zr 4d": 0.43, "Ti 3d": 0.68, "Fe 3d": 0.49, "As 4s": 0.008, "As 4p": 0.088}}, "structure": {"cell": {"a": 6.423, "b": 3.68, "c": 7.578, "beta": 90.5}, "sites": [["Zr", "1a", 0, 0, 0], ["Zr", "1b", 0.1036, 0.5, 0.3501], ["Ti", "1a", 0.5072, 0, 0.8492], ["Fe", "1a", 0.4271, 0, 0.2289], ["Fe", "1a", 0.944, 0, 0.6208], ["Fe", "1b", 0.179, 0.5, 0.7224], ["Fe", "1b", 0.6867, 0.5, 0.1234], ["As", "1a", 0.3349, 0, 0.5465], ["As", "1a", 0.7876, 0, 0.325], ["As", "1b", 0.3138, 0.5, 0.0297], ["As", "1b", 0.7861, 0.5, 0.791]], "relaxed_in": "r²SCAN", "starting_structure": "a calculated one from the Open Quantum Materials Database"}, "ground_state": {"method": "r²SCAN", "program": "our DFT code", "energy_above_hull_meV_per_atom": 82, "magnetic_order": "antiferromagnetic"}, "notes_on_the_results": {"notes": ["Within 1.5 eV of the Fermi level the density of states, per eV and atom and averaged over about 0.1 eV, is highest (1.18) at +1.25 eV. Within 1.5 eV of the Fermi level it is lowest (0.34) at −0.15 eV."]}, "run_times": {"this_property": ["Our DFT code, r²SCAN single point with density of states (22 atoms, 180 k-points, 900-point k-mesh for the density of states, spin-polarised): 9.8 min on 16 vCPUs (Intel Xeon)."]}}